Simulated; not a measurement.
{"formula": "Tl3V5O14", "space_group": "P31m", "property": "band gap", "method": {"name": "HSE06, without phonons or spin–orbit coupling, but for the values that name the coupling", "program": "dft", "known_error": "In our tests on 25 oxides of early transition metals to which it gave 2 to 4 eV, HSE06 missed the measured gap, mostly an edge of absorption, by 0.4 eV on average, and was usually too wide."}, "notes": ["The change that spin–orbit coupling makes to the gap is from HSE06 made self-consistent with it."], "values": {"band_gap_eV": 2.92, "gap_type": "indirect, but nearly direct", "valence_top_at": "Γ", "conduction_bottom_at": "A", "least_direct_gap_eV": 2.94, "least_direct_gap_at": "Γ", "band_gap_with_spin_orbit_eV": 2.9, "least_direct_gap_with_spin_orbit_eV": 2.92}, "structure": {"cell": {"a": 8.685, "c": 5.183}, "sites": [["Tl", "3c", 0.3889, 0, 0], ["V", "2b", "1/3", "2/3", 0.4713], ["V", "3c", 0.7719, 0, 0.4792], ["O", "2b", "1/3", "2/3", 0.7857], ["O", "3c", 0.1676, 0, 0.409], ["O", "3c", 0.7539, 0, 0.7856], ["O", "6d", 0.1688, 0.7072, 0.3558]], "relaxed_in": "r²SCAN", "starting_structure": "a measured one from the Crystallography Open Database"}, "ground_state": {"method": "r²SCAN", "program": "dft", "energy_above_hull_meV_per_atom": 0, "band_gap_eV": 2.09, "band_gap_with_spin_orbit_eV": 2.07, "magnetic_order": "none"}, "run_times": {"this_property": ["HSE06 single point with band energies (22 atoms, 45 k-points, bands at 3 k-points): 48 s on 16 vCPUs (AMD EPYC).", "HSE06 single point (22 atoms, 16 k-points): 16 s on 16 vCPUs (AMD EPYC).", "HSE06+SOC single point (22 atoms, 16 k-points): 1.8 min on 16 vCPUs (AMD EPYC).", "Together these used 45 vCPU-minutes."]}}